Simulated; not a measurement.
{"material": "Cu₅Sn₄ with Ga on 6 of 12 Sn sites", "family": "alloyed compounds of solder joints and wire bonds", "design": {"compound": "Cu5Sn4", "pad_additive": "none", "pad_percent": 30, "solder_additive": "Ga", "solder_percent": 50}, "formula": "Cu5Sn2Ga2", "started_from": "a structure of the plain compound from a list of calculated crystals, which a learned potential may have relaxed", "space_group_of_that_start": "C2", "method": "r²SCAN, at 0 K, with the cell and atoms relaxed and without spin–orbit coupling", "check_against_measurements": {"summary": "For plain compounds the change of volume passed its check against diffraction, where differences between two missed by 1.6 percentage points (root mean square, 106 crystals), or 2.1 for those of Fe and Co (19). So did an additive's effect on it in alloys without Fe or Co, missing by 0.8 in 10 series. The heat was compared with calorimetry on 52 crystals, and on 11 additions, whose effects it missed by 3.7 kJ for each mole of atoms, against a bar of 2.5, and the energy above rivals is unchecked.", "properties": {"change of volume": {"bar": "missed, with an error in an additive's effect of 1.01 percentage points in alloys with Fe or Co, the only ones that missed, against a bar of 1 and 1.7 for predicting no change", "least_change_taken_as_resolved": "2.2 percentage points"}, "heat of reaction": {"bar": "missed, with an error in a change of 11 kJ for each mole of atoms, against a bar of 8 and 27 for predicting no change", "least_change_taken_as_resolved": "11.1 kJ/mol of atoms"}}}, "warnings": "The compound is in the lowest of the ordered structures that were tried, which isn't always the one that is known, and it may form only when hot or under pressure. Most measured compounds of Cu, Ni, Fe and Co give out more heat than is calculated, so a positive heat needn't mean that one doesn't form. The rivals are the elements and a list of binary compounds, calculated in the same way, with no solid solutions or ternary compounds. Phonons aren't tested.", "volume_change_on_forming_from_the_solid_elements_percent": -5.93, "heat_of_formation_kJ_per_mole_of_atoms": -6.18, "energy_above_its_rivals_kJ_per_mole_of_atoms": 2.57, "rivals_lowest_mixture_by_shares_of_the_atoms": {"Sn": 0.167, "Cu9Ga4": 0.722, "CuSn": 0.111}, "largest_move_of_an_atom_on_relaxing_angstrom": 0.13, "largest_strain_of_the_cells_shape_percent": 2.3, "passes_the_test_of_stability": true, "test_of_stability": "On relaxing, no atom moves by over 0.6 Å and the cell's shape strains by at most 12%. The crystal also lies at most 5 kJ for each mole of atoms above its rivals, or, if the compound without additives already lies above its own rivals, at most 5 kJ more than that.", "volume_cubic_angstrom_per_atom": 15.752, "density_g_per_cm3": 8.136, "structure_before_relaxing": {"cell_angstrom": [[6.1353, -3.5361, 0.0], [6.1353, 3.5361, 0.0], [-0.0939, 0.0, 9.8166]], "symbols": ["Cu", "Cu", "Cu", "Cu", "Cu", "Cu", "Cu", "Cu", "Cu", "Cu", "Cu", "Cu", "Cu", "Cu", "Cu", "Sn", "Sn", "Sn", "Sn", "Ga", "Ga", "Sn", "Sn", "Ga", "Ga", "Ga", "Ga"], "fractional_positions": [[0.32092, 0.67908, 0.0], [0.97927, 0.00331, 0.37663], [0.99669, 0.02073, 0.62337], [0.99636, 0.98901, 0.12533], [0.01099, 0.00364, 0.87467], [0.97402, 0.68583, 0.25008], [0.31417, 0.02598, 0.74992], [0.66216, 0.68824, 0.37706], [0.31176, 0.33784, 0.62294], [0.64706, 0.68646, 0.12528], [0.31354, 0.35294, 0.87472], [0.29863, 0.38073, 0.12536], [0.61927, 0.70137, 0.87464], [0.29411, 0.36816, 0.37626], [0.63184, 0.70589, 0.62374], [0.67828, 0.32172, 0.0], [0.65138, 0.34862, 0.5], [0.62235, 0.05179, 0.24968], [0.94821, 0.37765, 0.75032], [0.31383, 0.04447, 0.01943], [0.95553, 0.68617, 0.98057], [0.31209, 0.02528, 0.48002], [0.97472, 0.68791, 0.51998], [0.34171, 0.67776, 0.26952], [0.32224, 0.65829, 0.73048], [0.96978, 0.32859, 0.24983], [0.67141, 0.03022, 0.75017]]}, "structure_after_relaxing": {"cell_angstrom": [[5.9942, -3.5432, 0.0163], [5.9942, 3.5432, 0.0163], [-0.0667, 0.0, 10.0127]], "symbols": ["Cu", "Cu", "Cu", "Cu", "Cu", "Cu", "Cu", "Cu", "Cu", "Cu", "Cu", "Cu", "Cu", "Cu", "Cu", "Sn", "Sn", "Sn", "Sn", "Ga", "Ga", "Sn", "Sn", "Ga", "Ga", "Ga", "Ga"], "fractional_positions": [[0.31147, 0.68853, 0.0], [0.97985, 0.01448, 0.37159], [0.98552, 0.02015, 0.62841], [1.00697, 0.99859, 0.12618], [0.00141, -0.00697, 0.87382], [0.98267, 0.6788, 0.24678], [0.3212, 0.01733, 0.75322], [0.65726, 0.67494, 0.37193], [0.32506, 0.34274, 0.62807], [0.64693, 0.68356, 0.12445], [0.31644, 0.35307, 0.87555], [0.28513, 0.37307, 0.12158], [0.62693, 0.71487, 0.87842], [0.29819, 0.3726, 0.37324], [0.6274, 0.70181, 0.62676], [0.67715, 0.32285, 0.0], [0.65211, 0.34789, 0.5], [0.61913, 0.0481, 0.24087], [0.9519, 0.38087, 0.75913], [0.3153, 0.04202, 0.01278], [0.95798, 0.6847, 0.98722], [0.31479, 0.02012, 0.48145], [0.97988, 0.68521, 0.51855], [0.33555, 0.68652, 0.25862], [0.31348, 0.66445, 0.74138], [0.97313, 0.33054, 0.24207], [0.66946, 0.02687, 0.75793]]}, "additives_sites": "One ordered arrangement, the lowest that the learned potential PET-MAD found on relaxing candidates. It also gave the starting volume.", "unused_percentage": "Where the design's additive is \"none\", nothing is added, and the percentage beside it has no effect.", "run_times": ["search of arrangements with the learned potential PET-MAD (27 atoms): 137 s on 16 vCPUs (AMD EPYC).", "r²SCAN relaxation of the cell, 2 runs (27 atoms): 524 to 956 s each on 16 vCPUs (AMD EPYC, Intel Xeon).", "r²SCAN bands in the DFT code (27 atoms): 143 s on 16 vCPUs (AMD EPYC)."]}